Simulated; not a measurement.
{"formula": "MoMnIrGe", "space_group": "F-43m", "property": "optical response and colour of a metal", "method": {"name": "r²SCAN", "program": "dft", "known_error": "In our tests on 21 metals, its reflectance near 633 nm missed the measured one by 4 percentage points in the median, but by 19 to 28 in copper, TiN and AuAl₂, and in an earlier test by 38 in VN."}, "notes": ["The spectrum is that of independent particles, without local fields or spin–orbit coupling. The free electrons' damping isn't calculated, but taken as 0.1 eV. The transitions between bands are smeared by 0.1 eV, and their lifetimes, which would smooth peaks and dips, are left out.", "A reflectance is a flat surface's at normal incidence, and the colour is that of its mirror reflection in daylight. They and ε are means over polarisations. The film is free-standing and has that mean ε, and the sunlight is AM1.5G. The sphere is far smaller than the wavelength, and a value for a range is a mean over photon energy. The dip is the lowest clear local minimum from 390 to 750 nm, and its place is only rough.", "These are the figures of the magnetic order that is given, and can change much with that order. The plasma energy and colour can be far off if the moments are false.", "The lowest plasmon is taken as the first energy at which ε₁ rises through zero with an ε₂ under 2, or under 5 if that zero is sharp. The strongest peak of energy loss can lie far higher. Over 8 eV ε₁ often grazes zero, so the plasmon can be many eV wide, and another zero could have counted. Its energy hasn't been tested against measurement.", "The remaining notes are on the crystal's structure and ground state.", "r²SCAN can give a metal moments that are too large, or that the real one lacks, and can choose the wrong order."], "structure": {"cell": {"a": 6.08}, "sites": [["Mo", "4a", 0, 0, 0], ["Mn", "4c", 0.25, 0.25, 0.25], ["Ir", "4b", 0.5, 0.5, 0.5], ["Ge", "4d", 0.75, 0.75, 0.75]], "relaxed_in": "r²SCAN", "starting_structure": "a calculated one from the Alexandria database"}, "values": {"unscreened_plasma_energy_of_free_electrons_eV": 2.81, "lowest_plasmon_eV": 22.16, "interband_onset_eV": null, "reflectance_percent": {"450 nm": 52, "550 nm": 56, "633 nm": 52, "650 nm": 50}, "permittivity_at_633_nm": {"ε1": 22, "ε2": 22}, "dip_in_reflectance": {"wavelength_nm": 660, "reflectance_percent": 50}, "interband_ε2": {"0.5 eV": 17, "0.75 eV": 9.0, "1 eV": 25, "1.25 eV": 17, "1.5 eV": 16, "2 eV": 24, "3 eV": 24, "5 eV": 12}, "colour_CIELAB": {"L*": 79, "a*": -4, "b*": 2, "C*": 4}, "sunlight_absorbed_by_an_opaque_piece_percent": 47, "daylight_through_a_10_nm_film_percent": 13, "absorption_of_a_small_sphere_in_water_um2_per_um3": {"400 to 700 nm": 7.5, "700 to 1350 nm": 2.5}, "mean_interband_ε2_from_800_to_2500_nm": 16}, "ground_state": {"method": "r²SCAN", "program": "dft", "energy_above_hull_meV_per_atom": 97, "magnetic_order": "ferrimagnetic"}, "notes_on_the_results": {"notes": ["The mean ε₁ first rises through zero at 0.50 eV, but with an ε₂ of 23 that is too damped to count as a plasmon. The lowest zero that is sharp, or has little loss, is the plasmon at 22.16 eV.", "Up to 8 eV, the mean ε₂ of the transitions between bands has local peaks of 27 at 1.1 eV, 31 at 1.7 eV, 31 at 2.4 eV and 27 at 3.2 eV. It is already over 1 at 0.3 eV, the lowest energy that is looked at, so no onset is given. A clear window, in which it stays under 1 just above the plasmon, is looked for only where the plasmon lies under 5 eV.", "Between 0.5 and 5 eV, a small sphere of it in water absorbs with its most prominent peak at 1.84 eV, where its cross-section for each volume is 4.9 μm² per μm³ and ε is 16 + 23i. By 5 eV that cross-section has risen further, to 44. The sphere's plasmon needs ε₁ near −3.5 and a small ε₂."]}, "run_times": {"this_property": ["r²SCAN single point with independent-particle optics (4 atoms, 16×16×16 k-mesh, 66 bands, k·p interpolation between the k-points, spin-polarised): 60 s on 4 vCPUs (AMD EPYC)."]}}